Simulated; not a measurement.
{"material": "amorphous SiO₂/largely crystalline HfO₂ with an oxide layer of 75% Ga and 25% Nd", "family": "dipole layers between amorphous silica and largely crystalline hafnia", "design": {"dopant": "Ga", "codopant": "Nd", "share": 25}, "added_cations_1e14_per_cm2": {"Ga": 5.44, "Nd": 1.81}, "method": "Learned potentials made this structure. NEP89 quenched the two films, and PET-MAD relaxed them, and then, with every mass set to 25 u, melted the middle of the stack at 5000 K, held it at 3200 K for 4.5 ps, cooled it to 1400 K in 9 ps and then to 100 K, and relaxed it. r²SCAN in our DFT code at 500 eV (PAW, Γ point, dipole correction) then relaxed it for up to 12 steps, towards 0.12 eV/Å. Atoms tagged 0 stayed where the potentials put them, and those tagged 2 moved as one body. The undoped stacks' and crystalline oxides' values were calculated beforehand in our DFT code, with the same PAW files. A threshold shift is the vacuum step of a blank, which is the same stack with a layer of HfO₂, less this stack's. The learned potential is poor for open 4f shells, so it melted La in place of Nd, and only the DFT relaxation tells the two apart. There Nd is trivalent, with its 4f electrons held in the core, so their levels are left out of the gap.", "check_against_measurements": "This method missed its check: for six elements, differences between mean shifts were 0.32 V off, where 0.25 was allowed and predicting no change gives 0.44. That supports a large change's direction, and not its size. The other quantities are unchecked. No measured shift was compared for Ga. No measured shift was compared for Nd.", "limits": "There is no silicon channel, gate metal or fixed charge, and the layer was put at the interface by hand. The potentials have no explicit long-range electrostatics. PET-MAD's energies favour large dipoles more than r²SCAN's do, so it probably exaggerates differences between layers. The slab's free faces can set its gap. The melt's height is fixed by an assumed volume for each oxide, which the added thickness mostly repeats.", "note": "This is one small glass. Its step scatters from glass to glass by 0.6 to 1.2 V, depending on the layer, so only the mean of many is a prediction. A state's shares are as our DFT code divides it among the atoms, and another division would give other shares.", "caution": "Some of these results are doubtful; see the notes after them.", "zero_of_the_shifts": "The blank only adds HfO₂ to HfO₂, which should shift nothing, yet its vacuum step lies 0.26 ± 0.05 V from that of the stack with no layer, for an unknown cause. So the zero of these shifts is unsure by about that much, and those from the blank were mostly more negative than the measured ones. This layer's mean shift is negative from the blank and positive from the stack with no layer, so the calculation doesn't show which way it moves a threshold.", "threshold_shift_of_all_cells_V": {"mean": -0.177, "standard_error": 0.075, "cells": 128, "mean_from_the_stack_with_no_layer": 0.088}, "r2SCAN": {"vacuum_step_hafnia_less_silica_eV": -2.009, "slab_gap_eV": 3.997, "highest_filled_state_shares": {"O": 0.95, "Si": 0.02, "Hf": 0.01, "Nd": 0.01, "Ga": 0.01}, "lowest_empty_state_shares": {"O": 0.4, "Si": 0.0, "Hf": 0.6, "Nd": 0.0, "Ga": 0.0}, "threshold_shift_V": 0.328, "largest_force_left_eV_per_angstrom": 0.1, "dopants": {"Ga": {"effective_coordination_number": 4.75, "oxygen_bond_angstrom": 1.927, "share_of_its_oxygens_on_Si": 0.3, "share_of_its_oxygens_on_Hf": 0.65}, "Nd": {"effective_coordination_number": 5.54, "oxygen_bond_angstrom": 2.407, "share_of_its_oxygens_on_Si": 0.62, "share_of_its_oxygens_on_Hf": 0.46}}, "Si_O_Si_bridges": 41, "oxygens_on_one_Si": 14, "O_O_bonds": 0}, "structure_from_the_learned_potentials": {"cell_angstrom": [10.5, 10.5, 29.0], "elements": "O O Si O O Si O Si Si O O O Si O O O O O O O O O O Si O O O O O Si Si O Si Si O O O O Si O O O O Si Si O Si Si Si O O Si Si O Si O O O Si O O O Si O Si O O Si O O O Si O O Hf O O O Hf O Hf O O O O O O Hf O O Hf O O O O O Hf O Hf O Hf O Hf O Hf Hf O Hf Hf Hf O Hf O O Hf O O Hf O Hf O Hf O O O O O O O O Hf Hf O Hf O O O O Hf O Hf O O O Nd Ga O Ga O O O O O Ga Nd O O Ga O Ga O O O Ga", "tags": "10111001000001111011110001100110010111100010001010000010110100100001101012122121121112211211112112221122221222212121212211221221111211122221121211111111111111111111", "positions_angstrom": [[4.038, 7.657, 16.077], [4.267, 9.809, 8.974], [3.325, 1.661, 11.626], [10.077, 4.948, 13.603], [5.589, 5.812, 17.945], [1.011, 0.326, 6.927], [6.202, 9.382, 7.054], [6.155, 0.986, 12.542], [4.406, 6.244, 7.395], [1.91, 1.123, 5.825], [3.037, 5.492, 7.786], [6.726, 3.792, 5.366], [10.164, 8.204, 6.814], [0.906, 6.675, 10.486], [6.082, 1.669, 14.015], [2.586, 1.668, 13.024], [8.646, 3.736, 11.714], [7.624, 4.59, 7.784], [9.199, 9.605, 15.815], [6.452, 9.922, 12.678], [3.615, 3.185, 11.083], [2.548, 0.727, 10.516], [8.337, 10.475, 8.044], [10.288, 6.881, 9.355], [7.386, 8.302, 9.092], [1.83, 4.104, 9.537], [8.986, 9.115, 11.366], [5.408, 3.419, 7.648], [9.9, 5.67, 8.349], [0.32, 9.681, 15.933], [6.073, 8.414, 13.048], [10.489, 1.35, 7.632], [3.357, 1.663, 6.352], [2.579, 4.412, 10.963], [8.288, 2.269, 6.712], [1.676, 4.385, 12.313], [2.527, 8.525, 10.038], [3.269, 5.922, 10.909], [7.961, 8.106, 10.642], [9.252, 4.658, 5.862], [2.946, 2.609, 7.633], [0.332, 9.541, 6.201], [2.03, 7.872, 12.441], [2.288, 4.052, 7.961], [7.985, 3.82, 6.394], [8.599, 2.178, 9.348], [7.816, 2.812, 10.644], [4.647, 9.438, 7.433], [2.766, 10.02, 9.488], [0.233, 6.815, 6.179], [1.908, 10.267, 8.151], [6.268, 4.406, 8.637], [8.918, 1.454, 7.95], [4.84, 5.424, 6.03], [1.232, 4.675, 13.871], [10.433, 8.205, 8.428], [0.612, 0.801, 16.034], [6.612, 3.765, 10.065], [7.622, 9.087, 7.707], [8.988, 6.826, 10.394], [4.16, 0.255, 6.58], [5.475, 5.844, 8.604], [8.879, 3.766, 13.331], [4.175, 7.852, 7.186], [10.364, 5.351, 6.817], [8.543, 8.26, 6.654], [1.026, 4.237, 6.96], [2.362, 7.266, 10.99], [8.769, 7.07, 14.378], [4.233, 2.712, 5.436], [7.268, 1.617, 11.56], [5.255, 3.833, 6.051], [3.05, 5.746, 17.808], [6.663, 0.676, 23.574], [1.742, 2.354, 19.48], [6.666, 4.175, 23.584], [1.412, 0.674, 23.574], [3.432, 9.51, 18.091], [2.707, 9.416, 23.205], [0.415, 0.536, 19.714], [6.789, 5.845, 19.516], [9.433, 2.424, 21.815], [5.75, 0.608, 19.677], [0.265, 2.56, 17.984], [5.299, 0.679, 16.59], [9.104, 7.676, 23.626], [6.711, 5.922, 21.622], [6.39, 2.277, 15.902], [5.567, 4.192, 20.014], [6.708, 9.426, 21.617], [1.769, 5.769, 19.476], [2.89, 4.045, 19.58], [4.68, 3.443, 15.948], [5.504, 7.642, 19.931], [6.712, 2.432, 21.62], [0.297, 7.897, 19.983], [6.982, 2.601, 19.572], [1.46, 5.92, 21.622], [2.71, 2.42, 23.208], [6.664, 7.677, 23.576], [6.8, 9.221, 19.39], [0.367, 4.125, 20.001], [7.959, 9.422, 23.201], [4.18, 9.418, 21.815], [0.046, 0.674, 22.101], [7.96, 2.422, 23.205], [3.239, 2.187, 17.893], [7.96, 5.923, 23.207], [2.708, 5.918, 23.21], [0.045, 7.673, 22.101], [3.853, 7.67, 23.632], [2.953, 7.907, 14.352], [3.858, 4.168, 23.634], [8.525, 9.543, 18.421], [5.294, 7.67, 22.104], [2.922, 0.679, 19.915], [4.182, 5.92, 21.822], [9.566, 0.777, 17.99], [1.411, 7.67, 23.577], [0.049, 4.173, 22.105], [6.058, 2.848, 17.882], [1.849, 9.453, 19.494], [9.104, 0.67, 23.626], [9.431, 9.424, 21.809], [8.468, 1.421, 19.436], [3.852, 0.665, 23.628], [1.462, 2.43, 21.621], [3.625, 9.848, 14.834], [9.529, 4.257, 16.444], [4.597, 7.826, 13.142], [4.222, 7.457, 18.078], [5.299, 4.172, 22.108], [2.776, 7.566, 19.584], [4.31, 4.081, 17.91], [4.787, 1.022, 11.724], [4.184, 2.422, 21.821], [1.458, 9.421, 21.618], [9.108, 4.171, 23.628], [5.294, 0.67, 22.102], [8.138, 4.327, 19.164], [9.601, 7.729, 18.388], [1.415, 4.172, 23.583], [5.939, 8.779, 17.623], [9.432, 5.923, 21.818], [3.01, 1.652, 15.179], [9.842, 4.227, 18.319], [6.443, 8.544, 14.756], [4.259, 0.669, 18.437], [9.408, 2.384, 13.936], [7.701, 4.329, 14.361], [8.416, 1.792, 16.584], [1.291, 3.44, 14.943], [8.37, 6.879, 16.868], [10.091, 2.583, 15.636], [10.165, 7.671, 12.715], [1.898, 6.051, 14.383], [0.545, 9.209, 17.568], [8.699, 5.535, 15.438], [8.045, 7.433, 19.626], [5.052, 9.364, 15.946], [1.048, 8.789, 14.828], [6.904, 7.618, 11.845], [0.16, 5.963, 18.227], [8.032, 8.228, 15.602]]}, "structure_after_r2SCAN": {"cell_angstrom": [10.5, 10.5, 29.0], "elements": "O O Si O O Si O Si Si O O O Si O O O O O O O O O O Si O O O O O Si Si O Si Si O O O O Si O O O O Si Si O Si Si Si O O Si Si O Si O O O Si O O O Si O Si O O Si O O O Si O O Hf O O O Hf O Hf O O O O O O Hf O O Hf O O O O O Hf O Hf O Hf O Hf O Hf Hf O Hf Hf Hf O Hf O O Hf O O Hf O Hf O Hf O O O O O O O O Hf Hf O Hf O O O O Hf O Hf O O O Nd Ga O Ga O O O O O Ga Nd O O Ga O Ga O O O Ga", "tags": "10111001000001111011110001100110010111100010001010000010110100100001101012122121121112211211112112221122221222212121212211221221111211122221121211111111111111111111", "positions_angstrom": [[4.22, 7.489, 15.774], [4.267, 9.809, 8.974], [3.332, 1.592, 11.468], [10.101, 4.76, 13.589], [5.777, 5.622, 17.572], [1.011, 0.326, 6.927], [6.202, 9.382, 7.054], [6.106, 0.85, 12.302], [4.406, 6.244, 7.395], [1.91, 1.123, 5.825], [3.037, 5.492, 7.786], [6.726, 3.792, 5.366], [10.164, 8.204, 6.814], [0.895, 6.62, 10.48], [5.963, 1.427, 13.809], [2.709, 1.639, 12.908], [8.697, 3.684, 11.642], [7.624, 4.59, 7.784], [9.282, 9.358, 15.602], [6.343, 9.775, 12.306], [3.578, 3.106, 10.893], [2.457, 0.57, 10.534], [8.337, 10.475, 8.044], [10.288, 6.881, 9.355], [7.386, 8.302, 9.092], [1.738, 4.093, 9.495], [8.972, 9.036, 11.398], [5.408, 3.419, 7.648], [9.9, 5.67, 8.349], [0.405, 9.484, 15.652], [6.061, 8.293, 12.835], [10.489, 1.35, 7.632], [3.357, 1.663, 6.352], [2.548, 4.333, 10.884], [8.288, 2.269, 6.712], [1.648, 4.264, 12.223], [2.555, 8.38, 9.867], [3.267, 5.823, 10.845], [7.966, 8.051, 10.616], [9.252, 4.658, 5.862], [2.946, 2.609, 7.633], [0.332, 9.541, 6.201], [2.053, 7.827, 12.308], [2.288, 4.052, 7.961], [7.985, 3.82, 6.394], [8.599, 2.178, 9.348], [7.804, 2.792, 10.609], [4.647, 9.438, 7.433], [2.752, 9.929, 9.458], [0.233, 6.815, 6.179], [1.908, 10.267, 8.151], [6.268, 4.406, 8.637], [8.918, 1.454, 7.95], [4.84, 5.424, 6.03], [1.288, 4.53, 13.795], [10.433, 8.205, 8.428], [0.732, 0.583, 15.731], [6.597, 3.754, 10.067], [7.622, 9.087, 7.707], [9.003, 6.789, 10.38], [4.16, 0.255, 6.58], [5.475, 5.844, 8.604], [8.975, 3.528, 13.224], [4.175, 7.852, 7.186], [10.364, 5.351, 6.817], [8.543, 8.26, 6.654], [1.026, 4.237, 6.96], [2.39, 7.18, 10.888], [8.677, 6.851, 14.13], [4.233, 2.712, 5.436], [7.306, 1.576, 11.522], [5.255, 3.833, 6.051], [3.224, 5.582, 17.462], [6.855, 0.468, 23.191], [1.917, 2.162, 19.105], [6.858, 3.967, 23.201], [1.604, 0.466, 23.192], [3.656, 9.315, 17.749], [2.899, 9.208, 22.822], [0.602, 0.35, 19.361], [6.988, 5.657, 19.136], [9.625, 2.216, 21.432], [5.925, 0.421, 19.326], [0.413, 2.36, 17.605], [5.399, 0.558, 16.302], [9.297, 7.468, 23.244], [6.903, 5.714, 21.239], [6.586, 2.24, 15.532], [5.743, 4.001, 19.632], [6.9, 9.218, 21.234], [1.94, 5.611, 19.101], [3.048, 3.868, 19.226], [4.815, 3.314, 15.619], [5.7, 7.44, 19.559], [6.904, 2.224, 21.237], [0.508, 7.653, 19.617], [7.148, 2.399, 19.192], [1.652, 5.712, 21.239], [2.902, 2.212, 22.825], [6.856, 7.469, 23.192], [6.991, 9.031, 19.049], [0.543, 3.921, 19.626], [8.151, 9.214, 22.818], [4.372, 9.21, 21.432], [0.238, 0.466, 21.718], [8.152, 2.214, 22.822], [3.38, 2.02, 17.544], [8.152, 5.714, 22.824], [2.901, 5.709, 22.827], [0.237, 7.464, 21.718], [4.045, 7.462, 23.249], [2.999, 7.763, 14.165], [4.05, 3.96, 23.251], [8.728, 9.34, 18.154], [5.486, 7.462, 21.721], [3.108, 0.496, 19.536], [4.374, 5.712, 21.438], [9.693, 0.577, 17.685], [1.604, 7.461, 23.194], [0.241, 3.965, 21.722], [6.224, 2.69, 17.507], [2.05, 9.26, 19.124], [9.296, 0.462, 23.243], [9.623, 9.216, 21.426], [8.63, 1.204, 19.155], [4.044, 0.456, 23.245], [1.654, 2.222, 21.238], [3.587, 9.707, 14.679], [9.589, 4.047, 16.194], [4.596, 7.687, 12.935], [4.425, 7.259, 17.741], [5.491, 3.964, 21.726], [2.978, 7.387, 19.24], [4.473, 3.92, 17.576], [4.814, 1.002, 11.392], [4.377, 2.214, 21.438], [1.65, 9.213, 21.235], [9.3, 3.963, 23.245], [5.486, 0.462, 21.719], [8.312, 4.119, 18.848], [9.777, 7.528, 18.051], [1.607, 3.964, 23.2], [6.182, 8.594, 17.252], [9.624, 5.715, 21.435], [3.219, 1.526, 15.006], [10.008, 4.042, 18.004], [6.504, 8.523, 14.478], [4.452, 0.506, 18.065], [9.589, 2.156, 13.738], [7.738, 3.931, 14.29], [8.523, 1.577, 16.319], [1.438, 3.283, 14.834], [8.456, 6.658, 16.636], [10.287, 2.381, 15.447], [10.207, 7.59, 12.612], [1.942, 5.916, 14.267], [0.73, 8.995, 17.251], [8.768, 5.34, 15.211], [8.244, 7.236, 19.317], [5.116, 9.268, 15.687], [1.04, 8.554, 14.537], [6.9, 7.443, 11.716], [0.336, 5.77, 17.848], [8.018, 8.031, 15.4]]}, "notes_on_the_results": {"known_limit": "Where our DFT code holds a lanthanide's 4f shell in the core, it uses pslibrary's PAW files with an added f projector. That projector was set by agreement with VASP, so a repeat in VASP isn't wholly independent. "}, "run_times": ["melt and quench of 2 cells with the learned potential PET-MAD, 64 runs (164 atoms): 2,640 to 5,559 s each on 4 vCPUs (AMD EPYC, Intel Xeon).", "r²SCAN relaxation in our DFT code, 128 runs (164 atoms): 117 to 1,167 s each on 16 vCPUs (AMD EPYC, Intel Xeon).", "HSE06 single point in our DFT code, 4 runs (164 atoms): 481 to 775 s each on 16 vCPUs (AMD EPYC, Intel Xeon)."]}